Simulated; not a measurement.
{"material": "amorphous Ge₃₀Se₄₂Te₂₈", "family": "selector and phase-change alloys", "design": {"base": "Se", "second": "Te", "second_percent": 28, "third": "Ge", "third_percent": 30, "fourth": null, "fourth_percent": 0}, "nominal_atomic_percent": {"Ge": 30.0, "Se": 42.0, "Te": 28.0}, "method": "One cell of this glass, which learned potentials quenched from the melt and DFT then relaxed. One cell's values scatter about the glass's. The melts were cooled under a load, which was chosen to bring six trial glasses near their measured densities. So fast a quench leaves more disorder than a real glass has, and the composition may really crystallise or unmix. VASP then calculated the cells in r²SCAN+rVV10 at one k-point, without spin. A cell counts as relaxed if no force is over 0.15 eV/Å. A learned potential proposes how the ions follow a strain or a field, and directions in which it slides are pinned. That can leave one cell's modulus a fifth too high. The moduli are Voigt's averages, an upper bound. Neighbours are counted within 0.4 Å of the sum of their covalent radii but not across four-membered rings, and their means are over the atoms. The mean bond length averages each kind of bond's median. The formation energy is from the elements' crystals and molecules, whose runs had their own cutoff and k-meshes, with no correction. The electrons' responses are plain r²SCAN's. The spectrum is of independent electrons on a finer mesh, with the empty bands raised by HSE06's shift. Tauc's line is fitted where α is 100,000 to 400,000 per cm. The index is at 1550 nm, from that spectrum alone. The index leaves out the defects' absorption, below the Tauc gap or under 0.25 eV in r²SCAN. A nearly gapless cell's index can be a fifth from the others'.", "check_against_measurements": {"summary": "Against measurements on chalcogenide films and glasses, this method's mean error, and its root-mean-square error in a change, were: density 3% low and 4% (32 cases, and 1 with no value); Young's modulus 14% low and 20% (32 cases); index 7% high and 11% (18 cases); dielectric constant κ 4% high and 24% (8 cases, and 2 with no value); Tauc gap 22% low and 29% (27 cases). Over amorphous materials of all sorts, they were 1% high and 2% for 50 bond lengths, and 1% high and 13% for 53 coordination numbers. Between like materials the Tauc gap did no better than predicting no change. There were too few cases to judge dielectric constant κ. No formation energy or thermal conductivity was compared.", "properties": {"density": {"bar": "met", "least_change_taken_as_resolved": "10%"}, "Young's modulus": {"bar": "missed, with an error in a change of 20%, against a bar of 13% and 44% for predicting no change", "least_change_taken_as_resolved": "22%"}, "refractive index": {"bar": "missed, with an error in a change of 11%, against a bar of 3.5% and 22% for predicting no change", "least_change_taken_as_resolved": "13%"}, "mean bond length": {"bar": "missed, with an error in a change of 2.7% among films, against a bar of 2% and 22% for predicting no change", "least_change_taken_as_resolved": "4%"}, "mean coordination number": {"bar": "missed, with an error in a change of 13% (15% among films), against a bar of 10% and 69% for predicting no change", "least_change_taken_as_resolved": "17%"}}, "failed": {"Tauc gap, between like materials": "an error in a change of 29%, against a bar of 9% and 24% for predicting no change"}}, "atoms_in_the_cell": {"Ge": 30, "Se": 42, "Te": 28}, "density_g_per_cm3": 4.76, "youngs_modulus_gpa": 19.186, "mean_coordination": 2.62, "mean_bond_length_angstrom": 2.501, "formation_energy_ev_per_atom": -0.09, "static_dielectric_constant": 15.123, "refractive_index": 3.214, "tauc_gap_ev": 0.921, "bulk_modulus_gpa": 12.831, "shear_modulus_gpa": 7.67, "electronic_dielectric_constant": 9.94, "hse06_gap_between_levels_at_gamma_ev": 0.782, "failures": [], "structure_from_the_learned_potential": {"cubic_cell_side_angstrom": 14.59, "positions_angstrom": {"Ge": [[13.988, 5.147, 7.262], [6.448, 12.777, 10.806], [9.221, 0.468, 3.963], [14.143, 8.353, 8.759], [5.837, 3.608, 7.447], [1.161, 9.456, 2.855], [6.714, 8.582, 11.247], [14.03, 13.263, 7.203], [1.466, 6.326, 1.395], [2.374, 6.064, 8.731], [12.29, 6.713, 13.195], [11.669, 3.854, 1.49], [6.849, 12.178, 2.533], [13.078, 1.245, 4.351], [13.324, 10.11, 12.089], [8.863, 1.375, 14.487], [5.837, 13.921, 4.961], [0.264, 11.574, 0.371], [7.463, 10.021, 8.383], [9.928, 8.655, 13.327], [11.304, 3.232, 12.429], [10.309, 11.882, 10.156], [11.081, 3.822, 5.411], [3.668, 0.431, 11.521], [6.216, 3.442, 14.547], [4.328, 5.715, 0.605], [4.288, 0.071, 7.955], [6.743, 2.885, 12.174], [0.661, 10.228, 5.776], [7.933, 8.126, 5.313]], "Se": [[2.689, 14.035, 9.585], [7.587, 9.05, 13.42], [10.761, 7.389, 11.498], [13.243, 4.568, 12.943], [7.875, 12.64, 4.697], [3.481, 6.551, 2.652], [1.78, 8.229, 9.575], [4.969, 13.347, 12.607], [9.085, 11.627, 7.98], [12.895, 6.362, 9.013], [8.306, 8.111, 9.534], [9.78, 3.644, 14.327], [10.056, 3.201, 3.358], [6.602, 1.55, 5.467], [2.087, 10.073, 0.788], [1.165, 11.602, 7.594], [11.274, 10.811, 13.291], [4.694, 2.55, 10.976], [13.612, 8.704, 6.461], [12.963, 10.177, 9.753], [1.723, 0.84, 12.807], [14.278, 3.054, 8.35], [14.395, 7.548, 2.551], [8.157, 0.992, 12.236], [6.281, 9.492, 6.4], [7.103, 1.791, 1.397], [6.899, 6.303, 4.19], [5.625, 10.552, 9.977], [1.542, 5.9, 6.533], [8.12, 12.375, 0.582], [6.684, 5.734, 0.454], [11.935, 12.381, 6.455], [4.982, 13.629, 2.765], [3.921, 3.371, 0.459], [0.172, 11.934, 12.604], [11.972, 1.915, 6.558], [4.101, 13.001, 6.277], [14.199, 8.146, 13.053], [8.514, 12.283, 11.782], [14.226, 11.093, 3.714], [12.928, 5.297, 5.115], [2.616, 9.361, 4.732]], "Te": [[3.64, 2.208, 4.157], [1.092, 3.437, 4.008], [0.887, 13.633, 1.858], [0.6, 0.122, 5.471], [9.099, 1.304, 6.543], [12.261, 0.858, 12.716], [9.222, 4.812, 6.946], [7.896, 4.879, 10.929], [10.253, 13.996, 0.915], [6.737, 14.468, 8.846], [0.594, 3.841, 1.381], [1.5, 3.926, 10.014], [13.783, 14.216, 9.628], [8.741, 9.204, 3.084], [10.045, 7.473, 6.669], [11.07, 14.539, 9.755], [2.888, 0.086, 0.415], [5.037, 6.616, 11.498], [6.101, 9.695, 2.491], [5.007, 6.219, 8.541], [2.559, 6.769, 13.605], [11.572, 13.53, 4.155], [3.341, 2.45, 6.997], [12.659, 1.368, 0.936], [12.473, 10.763, 1.194], [10.807, 7.189, 0.708], [10.287, 3.715, 10.093], [4.964, 5.425, 5.616]]}}, "structure_relaxed_by_dft": {"cubic_cell_side_angstrom": 14.68, "positions_angstrom": {"Ge": [[14.095, 5.181, 7.321], [6.5, 12.88, 10.765], [9.32, 0.357, 4.037], [14.254, 8.359, 8.907], [5.933, 3.578, 7.402], [1.13, 9.634, 3.049], [6.713, 8.731, 11.195], [14.206, 13.311, 7.405], [1.464, 6.495, 1.501], [2.391, 6.091, 8.771], [12.26, 6.751, 13.195], [11.789, 3.93, 1.449], [6.958, 12.339, 2.477], [13.115, 1.066, 4.372], [13.233, 10.165, 12.205], [9.039, 1.307, 0.01], [5.844, 14.044, 4.946], [0.184, 11.609, 0.414], [7.464, 10.111, 8.301], [9.923, 8.76, 13.19], [11.35, 3.24, 12.521], [10.369, 11.932, 10.004], [11.185, 3.832, 5.379], [3.731, 0.424, 11.586], [6.246, 3.411, 0.035], [4.295, 5.717, 0.651], [4.296, 0.05, 7.967], [6.79, 2.801, 12.365], [0.83, 10.382, 5.991], [7.971, 8.178, 5.291]], "Se": [[2.731, 14.144, 9.643], [7.562, 9.116, 13.381], [10.74, 7.339, 11.455], [13.271, 4.613, 13.008], [7.867, 12.72, 4.712], [3.523, 6.675, 2.696], [1.8, 8.18, 9.764], [5.032, 13.374, 12.596], [9.047, 11.715, 7.814], [12.979, 6.341, 9.078], [8.312, 8.217, 9.509], [9.856, 3.632, 14.406], [10.228, 3.142, 3.325], [6.671, 1.565, 5.433], [2.069, 10.194, 0.957], [1.3, 11.709, 7.886], [11.069, 10.864, 13.023], [4.8, 2.511, 11.057], [13.864, 8.779, 6.632], [13.016, 10.165, 9.829], [1.804, 0.79, 12.888], [14.473, 3.053, 8.32], [14.465, 7.694, 2.628], [8.205, 0.914, 12.452], [6.269, 9.485, 6.36], [7.277, 1.886, 1.517], [6.91, 6.347, 4.204], [5.615, 10.663, 9.886], [1.552, 5.977, 6.579], [8.397, 12.532, 0.658], [6.64, 5.768, 0.34], [12.074, 12.446, 6.759], [5.032, 13.75, 2.727], [3.955, 3.34, 0.626], [0.111, 11.895, 12.709], [11.984, 1.901, 6.562], [4.08, 13.116, 6.253], [14.17, 8.175, 13.078], [8.551, 12.284, 11.686], [14.286, 11.169, 4.065], [13.056, 5.285, 5.14], [2.699, 9.389, 4.84]], "Te": [[3.569, 2.182, 4.232], [0.99, 3.437, 4.065], [0.834, 13.765, 1.726], [0.577, 0.084, 5.589], [9.212, 1.321, 6.573], [12.258, 0.83, 12.684], [9.276, 4.817, 6.879], [7.904, 4.859, 11.139], [10.682, 14.059, 1.006], [6.774, 14.569, 8.798], [0.64, 3.985, 1.445], [1.441, 4.0, 10.075], [13.915, 14.326, 9.8], [8.759, 9.288, 3.057], [10.072, 7.489, 6.677], [11.183, 14.671, 9.819], [2.984, 0.001, 0.393], [4.951, 6.838, 11.446], [6.155, 9.868, 2.426], [5.037, 6.218, 8.555], [2.538, 6.847, 13.757], [11.604, 13.385, 4.343], [3.392, 2.472, 7.035], [12.854, 1.476, 0.836], [12.618, 11.146, 1.466], [10.753, 7.328, 0.564], [10.214, 3.658, 10.235], [4.988, 5.378, 5.579]]}}, "run_times": ["melt and quench on a learned NEP in LAMMPS, and an anneal on PET-MAD-S 1.6, 6 runs (100 atoms): 816 to 1,136 s each on 4 vCPUs (AMD EPYC, Intel Xeon).", "r²SCAN+rVV10 relaxation in VASP, 6 runs (100 atoms): 544 to 1,751 s each on 16 vCPUs (AMD EPYC, Intel Xeon).", "r²SCAN response to a field in VASP, 4 runs (100 atoms): 1,873 to 3,301 s each on 16 vCPUs (AMD EPYC).", "r²SCAN+rVV10 force constants in VASP, 4 runs (100 atoms): 467 to 850 s each on 16 vCPUs (AMD EPYC, Intel Xeon).", "r²SCAN+rVV10 elastic constants in VASP, 6 runs (100 atoms): 716 to 2,013 s each on 16 vCPUs (AMD EPYC, Intel Xeon).", "HSE06 levels in VASP, 4 runs (100 atoms): 177 to 261 s each on 16 vCPUs (AMD EPYC, Intel Xeon).", "r²SCAN optical spectrum in VASP, 4 runs (100 atoms): 427 to 815 s each on 16 vCPUs (AMD EPYC)."]}